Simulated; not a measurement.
{"property": "core-level binding energies and their shifts (XPS)", "surface": "α-cristobalite SiO₂(101) with 4.9 single silanols per nm²", "species": "H2O2 (hydrogen peroxide), adsorbed whole. No atom of it is within bonding distance of the surface. It donates 1 hydrogen bond and accepts 2 hydrogen bonds.", "structure_from": "r²SCAN+rVV10 in our DFT code relaxed it, after a search with a learned potential. It's the lowest structure found in which the adsorbate stays whole, and its reactions, which may lead lower, weren't searched for. In that functional it lies at -0.75 eV from the clean slab and the free adsorbate.", "series": ["Core levels after adsorption of oxidants on α-cristobalite SiO₂(101) with 4.9 single silanols per nm², changing the oxidant", "Core levels after adsorption of H2O2 on hydroxylated crystalline oxides, changing the oxide", "Core levels after adsorption of H2O2 on hydroxylated SiO₂, changing its form and face", "Core levels after adsorption of H2O2 on the metals, nitrides and oxides that meet in selective deposition, changing the surface", "Core levels after adsorption of H2O2 on α-cristobalite SiO₂(101), changing how the surface is ended"], "slab": "The slab was cut from the bulk crystal, with two sheets of tetrahedra. Its lowest layers are held at the bulk's places, and their cut bonds are capped with H. Its top was annealed with the learned potential PET-MAD-S 1.6, and r²SCAN+rVV10 then chose among several forms. Here its cell has 66 O, 32 Si and 18 H in all, on 1.63 nm², which makes 0.61 of the added species per nm².", "definition": "A binding energy is the energy that takes one electron out of that atom's core shell, with the other electrons relaxed and the nuclei held, as in the main line of an X-ray photoelectron spectrum (XPS). It counts from the clean face's vacuum level, with the substrate's own lines held where they are on the clean face, as spectra are aligned in practice. A measured spectrum counts from the sample's Fermi level, and so lies several eV lower, so it's the distances between the lines here, the substrate's included, that compare with one. A shift is this line less the other, so that a positive one is a higher binding energy. Its initial-state part is the change in the depth of the shell's Kohn–Sham level without a hole, and its final-state part is the rest, which is negative where the hole is better screened. Satellites, multiplets and vibrations are left out.", "method": "Plane-wave PAW DFT in VASP 6.6.1, in r²SCAN, HSE06 and PBEsol, all on that one structure, with a cutoff of 450 eV, real-space projectors, Gaussian smearing of 0.05 eV, the Γ point, and the Coulomb kernel cut off across the vacuum. The PAW files are O, Si_GW and H. Each energy is the difference of two self-consistent total energies, with and without the hole (ΔSCF). The hole is spherical and has no spin, and the rest of the core is frozen. The runs have no spin. The electron leaves the slab. Our own classical correction turns the thin slab, with a hole in every cell, into a thick solid with one hole. It treats the hole as a charge in a layered dielectric (after Komsa and Pasquarello, Phys. Rev. Lett. 110, 095505, 2013), whose permittivity is the slab's own answer to a field in r²SCAN. With a hole the bands' fillings are held, with few or no empty bands, so VASP's warnings of too few bands and of their order are expected. The energy is minimised until a step gains under 3 meV, or for at most 16 steps (twice, if those still gain over 30), in PBEsol from the ground state's orbitals, and then in each other functional from the last one's. That aims at the state which grows out of the ground state, though where the hole pulls an empty level down, electrons can drift into it. Charges are Bader's, from critic2, and count the hole's own. They're only a rough guide to a shift, since a hole makes its atom's basin swell, and the border between two atoms of one element moves easily. So a species' gain of Bader electrons overstates what the hole draws from the slab, most of all where its atom is bonded to the surface. A bond here is a distance within about 0.4 Å of the sum of two covalent radii.", "scale": "The calculation gives only differences, so each functional is made to match one measured line of each element, which no shift depends on: O 1s at 539.9 eV in H2O gas (as given by Ozaki et al., 2016); Si 2p3/2 at 107.1 eV in SiH4 gas (our estimate from the 107.3 eV that Ozaki et al., 2016 give for Si 2p, which we take for the doublet's centre).", "known_errors": "Our lab check was on OH, water and small molecules on oxides, half of them on TiO₂. r²SCAN missed 14 measured shifts between two lines of one element in one sample by 0.30 eV on average, or 11% of their mean size (HSE06 by 0.31 eV and PBEsol by 0.29 eV), and by 1.1 at most, and had the right sign in 14 of the 14 of 0.2 eV or more. It missed 4 distances between lines of unlike elements by 0.34 eV on average, or 0.16% (HSE06 by 0.26 eV and PBEsol by 0.53 eV), and by 0.5 at most. That met our own marks. It had no case like this one, with such a species on this sort of substrate, so these values' errors may be larger. On the molecules by which we chose the PAW files, r²SCAN's shifts differed on average from those of all-electron PySCF, whose whole core relaxes, by 0.03 eV for O (2%; 8 molecules; 0.05 eV in the final-state part alone) and 0.18 eV for Si (7%; 6 molecules; 0.11 eV in the final-state part alone). In tests on a few insulators and semiconductors, a line moved by 0.03 eV on average and 0.16 at most with the holes twice as far apart, at the same coverage (21 holes, in PBEsol); by 0.03 eV on average and 0.10 at most with a thicker slab (9 holes, in PBEsol); by 0.01 eV on average and 0.08 at most with a finer k-mesh (15 holes, in PBEsol); by 0.03 eV on average and 0.13 at most with a cutoff of 600 eV and exact projectors (9 holes, in r²SCAN). Between our thin slabs of one compound, the distance of the substrate's own lines from each other varies by up to about 0.4 eV (0.7 in SrTiO₃). No shift of a surface species from a free molecule was checked against measurements, and such a one also has the error of the face's vacuum level. The lines are for this coverage, and include the field of the species in the other cells. In three PBEsol tests outside metals, a quarter of the coverage moved a line by 0.14 to 0.37 eV, or 14 to 27% of the species' change to the vacuum level. A line also depends on its structure: bonds 0.02 Å shorter moved one molecule's Hf 4f by 0.22 eV.", "substrate": {"about": "Its own lines are of a hole on one atom near the clean slab's middle, which is only 4 Å under its outermost atoms, moved by their initial-state shifts to the mean of that element's atoms there.", "binding_energy_eV": {"Si 2p3/2": {"r²SCAN": 108.64, "HSE06": 108.69, "PBEsol": 108.4}, "O 1s": {"r²SCAN": 537.97, "HSE06": 537.95, "PBEsol": 537.94}}, "electronic_permittivity_in_the_slab's_middle_in_r²SCAN": 2.2, "change_of_the_vacuum_level_from_the_clean_face's_in_r²SCAN_eV": -0.37}, "lines": [{"line": "O 1s", "atom": "O1", "which_is": "O in H2O2 (which has no bond to the surface), bonded to H and O", "atoms_like_it_with_itself": 1, "bond_lengths_ang": {"H": [0.99], "O": [1.45]}, "hydrogen_bonds": ["accepted from O, 1.80 Å from the H", "donated to O, 1.66 Å from the H"], "height_over_the_clean_face's_outermost_heavy_atom_ang": 1.5, "doubt": "Its energy was slow to settle, probably as electrons drifted into a level that the hole pulls down. So every functional's value may include some or all of that transfer, and a measured line may be split, or lie higher. ", "binding_energy_eV": {"r²SCAN": 540.28, "HSE06": 540.41, "PBEsol": 540.35}, "shifts": [{"from": "the substrate's own line", "eV": {"r²SCAN": 2.31, "HSE06": 2.46, "PBEsol": 2.41}, "initial-state_part_in_r²SCAN_eV": 1.88, "final-state_part_in_r²SCAN_eV": 0.43}, {"from": "free H2O2's O bonded to H and O", "eV": {"r²SCAN": -0.59, "HSE06": -0.48, "PBEsol": -0.62}, "initial-state_part_in_r²SCAN_eV": 0.84, "final-state_part_in_r²SCAN_eV": -1.43}], "in_r²SCAN": {"bader_charge_without_and_with_the_hole_e": [-0.65, -0.39], "species'_gain_of_bader_electrons_with_the_hole": 0.23, "correction_for_the_hole's_images_already_included_eV": 2.16}}, {"line": "O 1s", "atom": "O2", "which_is": "O in H2O2 (which has no bond to the surface), bonded to H and O", "atoms_like_it_with_itself": 1, "bond_lengths_ang": {"H": [0.97], "O": [1.45]}, "hydrogen_bonds": ["accepted from O, 1.79 Å from the H"], "height_over_the_clean_face's_outermost_heavy_atom_ang": 1.4, "doubt": "Its energy was slow to settle, probably as electrons drifted into a level that the hole pulls down. So every functional's value may include some or all of that transfer, and a measured line may be split, or lie higher. ", "binding_energy_eV": {"r²SCAN": 540.87, "HSE06": 540.99, "PBEsol": 540.95}, "shifts": [{"from": "the substrate's own line", "eV": {"r²SCAN": 2.9, "HSE06": 3.04, "PBEsol": 3.01}, "initial-state_part_in_r²SCAN_eV": 2.36, "final-state_part_in_r²SCAN_eV": 0.54}, {"from": "free H2O2's O bonded to H and O", "eV": {"r²SCAN": 0.0, "HSE06": 0.1, "PBEsol": -0.01}, "initial-state_part_in_r²SCAN_eV": 1.32, "final-state_part_in_r²SCAN_eV": -1.32}], "in_r²SCAN": {"bader_charge_without_and_with_the_hole_e": [-0.66, -0.43], "species'_gain_of_bader_electrons_with_the_hole": 0.22, "correction_for_the_hole's_images_already_included_eV": 2.19}}], "agreement_of_the_functionals": {"shifts_whose_sign_they_agree_on": 3, "shifts_whose_sign_they_disagree_on": 0, "other_shifts_within_0.1_eV_of_zero_in_one_or_more": 1, "their_mean_span": "0.14 eV, or 9% of the shifts' mean size"}, "clean_face's_top_atoms'_binding_energies_in_r²SCAN_eV": ["O bonded to H and Si, 0.3 Å deep: 538.52", "O bonded to 2 Si, 1.3 Å deep: 538.13", "O bonded to 2 Si, 1.9 Å deep: 538.04", "O bonded to 2 Si, 2.9 Å deep: 537.98"], "structure": {"about": "In Å, with z along the outward normal. The atoms with lines are numbered, and the rest of the species and the slab's nearest atoms follow.", "cell_ang": [[12.857, 0.0, 0.0], [-2.052, 12.692, 0.0], [0.0, 0.0, 21.0]], "atoms": ["O1 0.00 0.00 0.00", "O2 0.18 1.43 -0.11", "H 0.83 -0.31 -0.46", "H 0.32 1.67 0.82", "O 2.05 -0.73 -1.49", "H -1.22 2.19 -0.92", "H -1.20 -0.60 -1.20", "H 2.17 -1.69 -1.53", "O -1.90 -0.98 -1.75", "O -1.92 2.67 -1.41", "Si 2.21 0.07 -2.92", "O 0.85 0.89 -3.21"]}, "run_times": ["the ground state of a slab in VASP, in PBEsol and then r²SCAN and then HSE06, with its answer to a field (116 atoms): 798 s on 16 vCPUs (AMD EPYC).", "a core hole of a slab in VASP, in PBEsol and then r²SCAN and then HSE06, 2 runs (116 atoms): 968 to 1,184 s each on 16 vCPUs (AMD EPYC, Intel Xeon)."]}